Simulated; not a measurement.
{"formula": "AgIn2AsS2", "space_group": "I-4m2", "property": "relaxed structure and formation energy", "method": {"name": "r²SCAN+rVV10", "program": "dft", "known_error": "On compounds with a large volume per atom in our tests, it missed measured formation enthalpies by 0.06 eV per atom and volumes by 1.7% on average. Its competing phases and elements may have used one too. Put on one zero, their energies agreed within 0.13 meV per atom in nine of ten, but about one magnetic run in fifty ended in another state."}, "notes": ["A learned potential took the relaxation's first steps, and DFT finished it. No distortion of lower symmetry was looked for, except any that an order of spins or orbitals brings, so the crystal may be unstable against one.", "The hull is built from a list of measured and predicted phases of these elements, in the same method. Most of those were relaxed by a learned potential and then loosely by DFT, which in a few left the potential's cell as it was.", "In our tests the cohesive energies of 22 transition metals missed by 0.4 eV per atom on average, and a compound carries its elements' errors in proportion.", "The formation energy is relative to fcc Ag, fcc In, grey As and orthorhombic S₈.", "Our list of phases has no other structure of this formula, so none was compared.", "r²SCAN+rVV10 puts Cu's and Ag's filled d levels too high, so such a compound's gap is typically 0.6 to 1.1 eV too narrow, and can close."], "caution": "Some of these results are doubtful; see the notes after them.", "values": {"formation_energy_eV_per_atom": -0.463, "energy_above_hull_meV_per_atom": 54, "cohesive_energy_eV_per_atom": 3.41, "band_gap_eV": 0.24, "gap_is_direct": true, "least_direct_gap_eV": 0.24, "density_g_per_cm3": 5.17, "volume_Å3_per_atom": 25.52, "magnetic_order": "none", "dimensions_of_bonding": 3, "is_polar": false, "nearest_neighbours_Å": {"In–S": 2.51, "Ag–S": 2.54, "In–As": 2.6}, "neighbours": {"Ag": "4 S at 2.54 Å [AgS₄ tetrahedron]", "In": "2 S at 2.51 Å and 2 As at 2.60 Å [InS₂As₂ tetrahedron]", "As": "4 In at 2.60 Å", "S": "2 In at 2.51 Å and 2 Ag at 2.54 Å"}, "lowest_mixture_of_other_formulas": [{"formula": "AgIn5S8", "space_group": "F-43m", "share_of_atoms": 0.583, "formation_energy_eV_per_atom": -0.731, "structure_is_from": "the Materials Project"}, {"formula": "InAs", "space_group": "F-43m", "share_of_atoms": 0.25, "formation_energy_eV_per_atom": -0.36, "structure_is_from": "the Materials Project"}, {"formula": "Ag", "share_of_atoms": 0.125}, {"formula": "As", "share_of_atoms": 0.042}], "energy_above_that_mixture_meV_per_atom": 54}, "structure": {"cell": {"a": 4.153, "c": 17.762}, "sites": [["Ag", "2a", 0, 0, 0], ["In", "4e", 0, 0, 0.3378], ["As", "2c", 0, 0.5, 0.25], ["S", "4f", 0, 0.5, 0.5826]], "relaxed_in": "r²SCAN+rVV10", "before_relaxation": {"source": "a calculated one, made by putting other elements into a structure from the Materials Project or the Crystallography Open Database and relaxing it with the learned potential PET-OMat", "space_group": "I-4m2", "cell": {"a": 4.242, "c": 17.853}, "sites": [["Ag", "2a", 0, 0, 0], ["In", "4e", 0, 0, 0.3384], ["As", "2c", 0, 0.5, 0.25], ["S", "4f", 0, 0.5, 0.5817]]}}, "notes_on_the_results": {"notes": ["With a gap as narrow as this crystal's, r²SCAN+rVV10 can put the wrong valley lowest, as it does in Ge.", "Through its 4 S, Ag shares corners with 4 Ag (Ag–S–Ag 110°) and 8 In. Through its 2 As and 2 S, In shares corners with 4 Ag and 8 In (In–S/As–In 106 to 111°).", "No moments survive from a start with parallel spins.", "The band gap is direct, at Γ."]}, "run_times": {"relaxation_and_ground_state": ["The learned potential PET-MAD, first guess at the structure, which DFT may not use (6 atoms): 10 s on 4 vCPUs (AMD EPYC).", "r²SCAN+rVV10 single point, 5 runs (6 atoms): from 5 s (72 k-points, light settings) to 11 s (243 k-points) on 4 vCPUs, summing to 45 s.", "r²SCAN+rVV10 relaxation (6 atoms, 147 k-points, 6 steps): 9 s on 16 vCPUs (AMD EPYC).", "r²SCAN+rVV10 single point with band energies, 3 runs (6 atoms, 144 k-points): from 6 s (bands at 3 k-points) to 15 s (bands at 87 k-points) on 4 vCPUs, summing to 29 s.", "Together these used 8.0 vCPU-minutes."]}}